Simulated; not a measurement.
{"material": "amorphous Ge₃₈As₂₃Te₃₉", "family": "selector and phase-change alloys", "design": {"base": "As", "second": "Ge", "second_percent": 38, "third": "Te", "third_percent": 39, "fourth": null, "fourth_percent": 0}, "nominal_atomic_percent": {"As": 23.0, "Ge": 38.0, "Te": 39.0}, "method": "One cell of this glass, which learned potentials quenched from the melt and DFT then relaxed. One cell's values scatter about the glass's. The melts were cooled under a load, which was chosen to bring six trial glasses near their measured densities. So fast a quench leaves more disorder than a real glass has, and the composition may really crystallise or unmix. The cells were relaxed in r²SCAN+rVV10 at one k-point, without spin, first by VASP and then more tightly by our DFT code, which moved this cell's atoms by up to 0.25 Å. The density, the neighbours, the spectrum and HSE06's levels are our DFT code's, of the cells as it left them. The moduli, the formation energy and any dielectric constant are VASP's, of the cells as VASP had left them. A cell counts as relaxed if no force is over 0.15 eV/Å. A learned potential proposes how the ions follow a strain or a field, and directions in which it slides are pinned. That can leave one cell's modulus a fifth too high. The moduli are Voigt's averages, an upper bound. Neighbours are counted within 0.4 Å of the sum of their covalent radii but not across four-membered rings, and their means are over the atoms. The mean bond length averages each kind of bond's median. The formation energy is from the elements' crystals and molecules, whose runs had their own cutoff and k-meshes, with no correction. The electrons' responses are plain r²SCAN's. The spectrum is our DFT code's, of independent electrons on a 2×2×2 mesh, with the empty bands raised by HSE06's shift. Tauc's line is fitted where α is 100,000 to 400,000 per cm. The index is at 1550 nm, from that spectrum alone. The index leaves out the defects' absorption, below the Tauc gap or under 0.25 eV in r²SCAN. A nearly gapless cell's index can be a fifth from the others'. In plain r²SCAN this cell's gap is 0.30 eV at Γ, but 0.13 eV on the spectrum's mesh, so a gap at Γ overstates its band gap.", "check_against_measurements": {"summary": "Against measurements on chalcogenide films and glasses, this method's mean error, and its root-mean-square error in a change, were: density 3% low and 4% (32 cases, and 1 with no value); Young's modulus 14% low and 20% (32 cases); index 7% high and 11% (18 cases); dielectric constant κ 4% high and 24% (8 cases, and 2 with no value); Tauc gap 22% low and 29% (27 cases). Over amorphous materials of all sorts, they were 1% high and 2% for 50 bond lengths, and 1% high and 13% for 53 coordination numbers. Between like materials the Tauc gap did no better than predicting no change. There were too few cases to judge dielectric constant κ. No formation energy or thermal conductivity was compared. The check didn't have our DFT code's relaxation, spectra and levels, so the errors with those are untested.", "properties": {"density": {"bar": "met", "least_change_taken_as_resolved": "10%"}, "Young's modulus": {"bar": "missed, with an error in a change of 20%, against a bar of 13% and 44% for predicting no change", "least_change_taken_as_resolved": "22%"}, "refractive index": {"bar": "missed, with an error in a change of 11%, against a bar of 3.5% and 22% for predicting no change", "least_change_taken_as_resolved": "13%"}, "mean bond length": {"bar": "missed, with an error in a change of 2.7% among films, against a bar of 2% and 22% for predicting no change", "least_change_taken_as_resolved": "4%"}, "mean coordination number": {"bar": "missed, with an error in a change of 13% (15% among films), against a bar of 10% and 69% for predicting no change", "least_change_taken_as_resolved": "17%"}}, "failed": {"Tauc gap, between like materials": "an error in a change of 29%, against a bar of 9% and 24% for predicting no change"}}, "atoms_in_the_cell": {"As": 24, "Ge": 39, "Te": 40}, "density_g_per_cm3": 5.348, "youngs_modulus_gpa": null, "mean_coordination": 3.049, "mean_bond_length_angstrom": 2.589, "formation_energy_ev_per_atom": 0.074, "refractive_index": null, "tauc_gap_ev": 0.447, "bulk_modulus_gpa": null, "shear_modulus_gpa": null, "hse06_gap_between_levels_at_gamma_ev": 0.458, "failures": ["It gave no response to a field. As VASP had left it, its gap in r²SCAN is under 0.25 eV on the spectrum's finer mesh, which is too narrow for a finite field, and its response is left out."], "structure_from_the_learned_potential": {"cubic_cell_side_angstrom": 14.452, "positions_angstrom": {"As": [[0.152, 2.344, 7.07], [8.29, 6.266, 10.244], [10.43, 10.666, 5.943], [4.889, 5.875, 9.008], [1.771, 8.293, 3.945], [7.45, 11.412, 14.021], [3.6, 5.321, 13.663], [8.681, 3.804, 2.647], [13.934, 5.312, 10.003], [12.619, 12.615, 8.982], [10.779, 4.326, 1.351], [6.817, 12.673, 4.817], [4.496, 6.949, 0.758], [10.883, 2.281, 7.077], [7.982, 6.138, 3.243], [11.028, 3.375, 4.889], [10.302, 13.425, 8.667], [1.509, 2.767, 5.026], [8.245, 5.168, 6.402], [12.92, 2.13, 3.893], [8.748, 3.238, 7.938], [13.63, 6.166, 4.331], [8.996, 11.628, 7.673], [0.09, 4.017, 3.498]], "Ge": [[12.643, 11.128, 7.029], [11.178, 4.943, 13.24], [8.609, 13.048, 3.243], [7.062, 6.576, 8.078], [1.818, 12.526, 3.857], [2.97, 6.465, 2.736], [4.449, 8.799, 13.5], [2.006, 2.308, 8.662], [11.624, 7.508, 10.663], [10.752, 8.626, 7.32], [0.128, 8.852, 2.238], [10.078, 4.866, 9.266], [12.035, 9.099, 13.977], [9.888, 0.104, 6.527], [5.948, 0.018, 12.241], [13.194, 0.895, 12.835], [11.723, 11.066, 10.657], [14.091, 12.225, 0.337], [11.914, 4.147, 10.821], [1.91, 12.412, 7.828], [4.952, 3.441, 14.411], [12.218, 5.186, 6.045], [7.418, 4.11, 0.449], [12.297, 2.339, 1.503], [10.332, 6.217, 7.191], [1.927, 4.645, 1.186], [5.641, 0.185, 3.56], [4.725, 8.062, 10.143], [11.68, 11.35, 0.802], [5.178, 10.799, 0.352], [2.151, 0.805, 0.109], [11.938, 6.103, 2.574], [3.04, 4.406, 5.987], [6.607, 13.686, 0.007], [4.617, 9.898, 8.397], [2.846, 10.314, 2.975], [5.829, 14.185, 8.541], [7.403, 14.385, 6.466], [14.044, 4.655, 7.631]], "Te": [[4.03, 11.862, 6.376], [13.459, 9.321, 11.682], [7.646, 0.54, 10.411], [4.61, 12.272, 11.755], [5.416, 9.854, 2.799], [10.542, 12.205, 12.585], [4.323, 2.721, 7.535], [11.329, 0.294, 0.129], [2.173, 14.362, 9.569], [4.737, 5.69, 4.522], [7.311, 6.782, 0.701], [14.286, 2.921, 14.203], [1.499, 3.813, 10.783], [4.118, 1.879, 12.405], [12.257, 1.552, 10.488], [4.177, 13.264, 1.015], [12.76, 10.269, 3.283], [1.591, 10.286, 0.51], [13.531, 7.021, 0.584], [1.818, 10.523, 9.482], [0.002, 12.742, 5.927], [3.283, 14.353, 5.105], [10.108, 7.507, 12.997], [2.631, 8.194, 11.735], [6.896, 8.864, 6.913], [13.357, 8.704, 7.655], [8.925, 3.471, 12.858], [6.558, 8.435, 12.004], [3.534, 2.543, 2.037], [9.802, 9.442, 9.671], [0.477, 13.382, 12.547], [0.4, 14.015, 2.15], [1.608, 6.24, 7.107], [6.329, 11.632, 9.636], [8.726, 10.831, 1.797], [10.12, 7.747, 3.368], [6.393, 4.517, 10.694], [6.765, 2.145, 5.151], [10.955, 13.713, 4.26], [8.061, 0.626, 1.611]]}}, "structure_relaxed_by_dft": {"cubic_cell_side_angstrom": 14.459, "positions_angstrom": {"As": [[0.166, 2.331, 7.042], [8.251, 6.196, 10.44], [10.453, 10.685, 5.932], [4.772, 5.656, 9.234], [1.493, 8.367, 4.076], [7.376, 11.283, 14.001], [3.487, 5.46, 13.808], [8.412, 3.573, 2.868], [13.978, 5.185, 10.113], [12.618, 12.652, 8.927], [10.894, 4.359, 1.197], [6.741, 12.803, 4.489], [4.503, 7.019, 0.985], [10.845, 2.368, 6.946], [7.934, 6.045, 3.281], [10.952, 3.585, 4.839], [10.351, 13.507, 8.536], [1.519, 2.758, 5.018], [8.164, 5.204, 6.527], [12.827, 2.266, 3.858], [8.74, 3.244, 7.943], [13.669, 6.205, 4.346], [8.966, 11.676, 7.62], [0.083, 4.059, 3.557]], "Ge": [[12.67, 11.109, 7.03], [10.894, 4.667, 13.164], [8.708, 13.022, 3.127], [6.946, 6.46, 8.307], [2.633, 12.88, 3.066], [2.736, 6.725, 2.716], [4.366, 8.846, 13.78], [2.104, 2.128, 8.526], [11.84, 7.577, 10.511], [10.666, 8.667, 7.384], [0.175, 9.239, 2.222], [10.01, 4.861, 9.354], [11.991, 9.09, 13.994], [9.904, 0.184, 6.371], [6.105, 0.094, 12.144], [13.394, 1.1, 12.745], [11.635, 11.198, 10.674], [14.057, 12.573, 0.352], [11.876, 4.039, 10.817], [1.847, 12.172, 7.536], [4.86, 3.558, 14.458], [12.205, 5.287, 6.088], [7.283, 3.957, 0.589], [12.521, 2.537, 1.392], [10.283, 6.246, 7.293], [1.897, 4.734, 1.291], [5.713, 0.481, 3.456], [4.533, 7.852, 10.398], [11.584, 11.463, 0.634], [5.184, 10.788, 0.664], [2.047, 0.964, 0.192], [12.04, 6.166, 2.465], [3.028, 4.45, 5.925], [6.784, 13.666, 14.316], [4.339, 9.699, 8.631], [2.976, 10.418, 3.903], [5.847, 14.089, 8.337], [7.672, 13.565, 6.584], [14.035, 4.639, 7.673]], "Te": [[4.011, 11.188, 6.331], [13.421, 9.532, 11.738], [7.693, 0.406, 10.177], [4.631, 12.378, 11.852], [5.395, 9.694, 3.011], [10.324, 12.344, 12.496], [4.428, 2.811, 7.431], [11.633, 0.411, 0.142], [2.261, 14.113, 9.283], [4.577, 5.836, 4.398], [7.78, 6.529, 0.703], [0.149, 3.174, 14.126], [1.526, 3.553, 10.69], [4.225, 1.924, 12.458], [12.047, 1.48, 10.517], [4.292, 13.291, 0.904], [12.549, 10.323, 3.174], [1.485, 10.589, 0.449], [13.702, 7.274, 0.63], [1.709, 10.501, 9.49], [0.069, 12.28, 5.607], [3.513, 14.371, 5.083], [10.292, 7.286, 12.839], [2.503, 8.38, 11.993], [6.781, 8.752, 7.199], [13.284, 8.642, 7.667], [8.729, 3.107, 12.978], [6.383, 8.432, 12.157], [3.484, 2.654, 2.093], [9.842, 9.387, 9.81], [0.609, 13.545, 12.529], [0.459, 14.307, 2.282], [1.599, 6.231, 7.158], [6.09, 11.531, 9.621], [8.888, 10.773, 1.637], [10.11, 7.558, 3.562], [6.356, 4.445, 11.001], [6.823, 2.588, 4.793], [11.014, 13.692, 4.192], [8.312, 0.527, 1.421]]}}, "structure_as_vasp_had_left_it": {"cubic_cell_side_angstrom": 14.468, "positions_angstrom": {"As": [[0.162, 2.331, 7.019], [8.261, 6.211, 10.455], [10.445, 10.725, 5.93], [4.772, 5.635, 9.237], [1.535, 8.37, 4.061], [7.361, 11.284, 14.022], [3.491, 5.439, 13.792], [8.445, 3.576, 2.875], [14.001, 5.2, 10.101], [12.612, 12.689, 8.94], [10.913, 4.36, 1.209], [6.73, 12.78, 4.535], [4.519, 6.988, 0.967], [10.841, 2.4, 6.956], [7.947, 6.046, 3.286], [10.935, 3.616, 4.845], [10.346, 13.542, 8.528], [1.514, 2.749, 4.989], [8.164, 5.213, 6.54], [12.786, 2.258, 3.869], [8.733, 3.256, 7.968], [13.7, 6.204, 4.323], [8.958, 11.704, 7.634], [0.057, 4.039, 3.529]], "Ge": [[12.674, 11.15, 7.021], [10.915, 4.692, 13.184], [8.7, 13.009, 3.165], [6.947, 6.467, 8.322], [2.517, 12.881, 3.108], [2.745, 6.707, 2.694], [4.358, 8.829, 13.789], [2.111, 2.13, 8.502], [11.856, 7.585, 10.509], [10.662, 8.693, 7.373], [0.192, 9.25, 2.224], [10.021, 4.877, 9.361], [12.02, 9.126, 13.988], [9.896, 0.221, 6.367], [6.095, 0.06, 12.202], [13.373, 1.108, 12.741], [11.641, 11.207, 10.675], [14.026, 12.654, 0.38], [11.894, 4.066, 10.826], [1.881, 12.178, 7.522], [4.883, 3.55, 14.45], [12.22, 5.314, 6.077], [7.309, 3.961, 0.589], [12.557, 2.535, 1.389], [10.292, 6.264, 7.295], [1.896, 4.711, 1.267], [5.71, 0.441, 3.466], [4.51, 7.829, 10.412], [11.613, 11.464, 0.688], [5.173, 10.759, 0.681], [2.049, 0.982, 0.149], [12.053, 6.186, 2.453], [3.027, 4.446, 5.899], [6.76, 13.654, 14.384], [4.328, 9.697, 8.666], [3.062, 10.387, 3.877], [5.917, 14.161, 8.456], [7.665, 13.608, 6.615], [14.054, 4.648, 7.658]], "Te": [[4.026, 11.118, 6.332], [13.445, 9.547, 11.718], [7.835, 0.254, 10.332], [4.599, 12.372, 11.866], [5.483, 9.627, 3.008], [10.337, 12.266, 12.553], [4.443, 2.811, 7.405], [11.592, 0.447, 0.124], [2.278, 14.121, 9.273], [4.594, 5.813, 4.368], [7.794, 6.543, 0.706], [0.166, 3.191, 14.061], [1.529, 3.546, 10.677], [4.251, 1.929, 12.434], [12.067, 1.506, 10.493], [4.29, 13.266, 1.01], [12.554, 10.273, 3.211], [1.444, 10.645, 0.44], [13.722, 7.294, 0.612], [1.695, 10.507, 9.478], [0.073, 12.358, 5.622], [3.488, 14.384, 5.068], [10.31, 7.322, 12.852], [2.481, 8.376, 12.017], [6.783, 8.768, 7.226], [13.286, 8.672, 7.646], [8.751, 3.125, 12.977], [6.376, 8.429, 12.161], [3.487, 2.627, 2.06], [9.846, 9.402, 9.809], [0.534, 13.53, 12.507], [0.419, 14.461, 2.25], [1.615, 6.239, 7.142], [6.086, 11.541, 9.651], [8.887, 10.783, 1.649], [10.121, 7.579, 3.557], [6.378, 4.436, 11.007], [6.838, 2.569, 4.79], [11.014, 13.715, 4.198], [8.287, 0.515, 1.455]]}}, "electronic_dielectric_constant": null, "notes_on_the_results": {"why_null": "Values of refractive_index that aren't known to be sound are left out. Values of youngs_modulus_gpa, bulk_modulus_gpa and shear_modulus_gpa that aren't known to be sound are left out."}, "run_times": ["melt and quench on a learned NEP in LAMMPS, and an anneal on PET-MAD-S 1.6, 6 runs (97 to 103 atoms): 730 to 1,059 s each on 4 vCPUs (AMD EPYC, Intel Xeon).", "r²SCAN+rVV10 relaxation in our DFT code, 6 runs (97 to 103 atoms): 61 to 128 s each on 8 vCPUs (AMD EPYC).", "r²SCAN optical spectrum and HSE06 levels in our DFT code, 6 runs (97 to 103 atoms): 97 to 257 s each on 16 vCPUs (AMD EPYC)."]}